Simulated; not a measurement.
{"formula": "Al2SbAs", "space_group": "I-42d", "property": "point defect", "of": {"defect": "C on Sb's site"}, "method": {"name": "r²SCAN+rVV10 supercell at one k-point, searched from several starting structures in PBEsol, corrected for its size, and set against HSE06's band edges", "program": "VASP 6.6.1, with our DFT code for the band edges and the permittivity, and pydefect 0.10.1 for the correction", "known_error": "Twenty-four acceptors' levels were 0.26 eV from measured ones on average, and mostly too deep; formation energies were 0.5 eV off for Schottky and Frenkel pairs, nearly all in halides, and a like calculation of neutral oxygen vacancies was 0.8 eV off."}, "notes": ["Charges from +1 to −1 were calculated, in a supercell of 48 atoms whose images lie 11.1 Å apart. There, at one mean-value k-point, away from Γ, VASP relaxed six defect structures with PBEsol, and then, with r²SCAN+rVV10, the best at each charge that the defect held. A relaxation stops, often at its first step in the second functional, once it is predicted to gain under 4 meV more in the first or 8 meV in the second, and that gain is counted. One that runs out of steps may have up to 50 meV left. The size correction (after Kumagai and Oba) uses a static permittivity of 11.0 to 11.1 by axis.", "Only the nearest neighbours are listed, so longer bonds may be left out.", "The remaining notes are on the crystal's structure and ground state.", "The gap in r²SCAN+rVV10 is typically 20 to 30% too narrow, by our tests.", "With spin–orbit coupling a gap in r²SCAN+rVV10 is usually too narrow, so it needn't be nearer the real one than the gap without."], "values": {"host_band_gap_eV": 1.83, "stable_charges": [0, -1], "transition_levels": [{"charges": "0/-1", "above_valence_band_eV": 0.04, "below_conduction_band_eV": 1.79, "kind": "shallow acceptor"}], "formation_energy_with_fermi_level_at_valence_band_top_eV": {"0": 2.42, "-1": 2.46}, "formation_energy_with_fermi_level_in_mid_gap_eV": 1.54, "growth_for_these_energies": {"favours_the_defect": "most", "chemical_potentials_from_elements_at_0_K_eV": {"C": 0.0, "Sb": -0.08}, "in_equilibrium_with": ["the phases into which the crystal would decompose, in its place", "elemental C", "solid AlAs from the Materials Project", "solid Al₄C₃ from the Materials Project"]}}, "structure": {"cell": {"a": 5.914, "c": 11.784}, "sites": [["Al", "8d", 0.2763, 0.25, 0.125], ["Sb", "4a", 0, 0, 0], ["As", "4b", 0, 0, 0.5]], "relaxed_in": "r²SCAN+rVV10", "starting_structure": "a calculated one from the Alexandria database"}, "ground_state": {"method": "r²SCAN+rVV10", "program": "our DFT code", "energy_above_hull_meV_per_atom": 18, "magnetic_order": "none"}, "notes_on_the_results": {"notes": ["Aligned by the mean electrostatic potential, HSE06's valence-band top lies 0.22 eV below r²SCAN+rVV10's, and its conduction-band bottom 0.11 eV above r²SCAN+rVV10's, whose gap is 1.50 eV with the supercell's settings. These values leave out spin–orbit coupling, which narrows the ground state's gap by 0.14 eV. Unless it is said below, a deep level stays put while those edges move, so its depth changes by that edge's shift.", "The level (0/−1) is shallow: no deeper state of its hole was found by a search that began in PBEsol, and a hydrogen-like model with a calculated band mass of 0.38 free-electron masses binds it by roughly 0.042 eV.", "At a charge of −1, it has 4 Al at 2.05 Å, where Sb had 4 Al at 2.65 Å.", "These energies put the crystal 18 meV per atom above its competing phases of other formulas, which is within the functional's error, so it is taken as level with them, which narrows the chemical potentials' range or fixes them."]}, "run_times": {"this_property": ["Our DFT code, r²SCAN single point, 2 runs (8 atoms): 6 s (75 k-points) and 6 s (200 k-points) on 4 vCPUs.", "Our DFT code, r²SCAN single point with band energies, 3 runs (8 atoms): from 7 s (75 k-points, bands at 49 k-points) to 8 s (5×5×5 k-mesh, bands at 4 k-points) on 4 vCPUs, summing to 22 s.", "Our DFT code, HSE06 single point with band energies (8 atoms, 75 k-points, bands at 2 k-points): 37 s on 16 vCPUs (AMD EPYC).", "Our DFT code, r²SCAN DFPT Γ-point phonons, permittivity and Born charges with their ground state (8 atoms, 75 k-points, 7×7×7 k-mesh for the density and further k-points of its own for the field's response): 34 s on 16 vCPUs (AMD EPYC).", "pydefect, finite-size charge corrections, 5 runs: 2 to 4 s each on 4 vCPUs (AMD EPYC), summing to 14 s.", "Its runs, timed or not, include those on the perfect crystal, and any on an element, but not those behind its hull of competing phases."]}}